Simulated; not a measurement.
{"material": "amorphous Sr₀.₇Si₀.₃O₁.₃ on 4H-SiC", "family": "amorphous insulators on GaN and silicon carbide", "design": {"channel": "4H-SiC", "host": "Sr", "guest": "Si", "share": 0.3, "nitrogen": 0}, "what": "one cell of amorphous Sr₀.₇Si₀.₃O₁.₃", "formula": "Sr32O60Si14", "method": "Quenched from the melt with the learned potential PET-MAD, which also gave the vibrations, and relaxed with its cell in r²SCAN (our DFT code). The gap with vibrations is from one snapshot, so its difference from the gap at rest is noisy. A gap is at Γ. It passes over one filled level for every 20 anions, and up to as many empty ones that are spread over fewer than ten atoms. Our DFT code is version 0.2.0, and VASP is version 6.6.1, in our patched build r10. PET-MAD gives forces in two ways, as the gradient of its energy and by a quicker direct prediction, which needn't agree with it. This cell was quenched with the gradient, and the glasses in the method's own check against measurements with the direct forces. The optical permittivity is from r²SCAN in VASP.", "check_against_measurements": {"summary": "Barriers for holes were compared with 18 photoemission values from three groups, mostly of simple oxides on GaN. A change of insulator within one group's values was 0.63 eV off, against 1.03 eV for predicting no change, but among the metal oxides alone it was hardly better than predicting no change. Barriers for electrons failed the same check (1.6 eV off, no better than no change), and oxynitrides, the interface's own dipole and the other properties are unchecked.", "properties": {"barrier for holes": {"bar": "missed, with an error in a change of 0.63 eV, where 0.5 was allowed and predicting no change gives 1.03", "least_change_taken_as_resolved": "0.65 eV"}}, "failed": {"barrier for electrons": "an error in a change of 1.63 eV, against a bar of 0.50 and 1.60 for predicting no change"}}, "known_limit": "Against 12 measured cases on GaN and SiC, ten of this method's conduction edges were within about 0.8 eV, as often high as low. MgO's was about 3 eV too low, and that of an oxide of Al and Ti 1.5 eV too high. So a change in the barrier for electrons between insulators was no better than predicting none.", "caveats": ["By our own rule, a cell is partly crystallised if its cations' strongest Bragg peak is over half a perfect crystal's. Glassy ones have 0.15 to 0.4 of it, and some lie between.", "The hybrid's gaps of these glasses can miss those of real films by about 2 eV either way. Silica's is 9.9 eV against a measured 8.9 (Afanas'ev and Stesmans, 2000), and MgO's barriers on GaN are 2.3 eV for holes and 0.1 for electrons, against a measured 1.2 and 2.8 (Supardan and colleagues, 2019)."], "quench_ps": 13.8, "partly_crystallised": false, "density_g_cm3": 3.944, "optical_permittivity_zz": 2.841, "gap_ev": {"r2scan": 3.818, "hse06": 4.772, "dielectric_dependent_pbe0": 6.408, "dielectric_dependent_pbe0_with_vibrations": 6.111}, "cations": {"Si": {"anions_around": 4.0, "median_bond_angstrom": 1.635}, "Sr": {"anions_around": 6.281, "median_bond_angstrom": 2.561}}, "largest_force_left_ev_angstrom": 0.032, "structure_from_learned_potential": {"lattice_angstrom": [[12.106, 0.0, 0.0], [0.0, 12.106, 0.0], [0.0, 0.0, 12.106]], "sites_fractional": [["O", 0.3647, 0.6479, 0.7456], ["O", 0.3698, 0.778, 0.2289], ["O", 0.2573, 0.2977, 0.4609], ["Sr", 0.1667, 0.2014, 0.1575], ["O", 0.559, 0.1179, 0.2517], ["O", 0.0013, 0.6668, 0.977], ["Sr", 0.7862, 0.2144, 0.1863], ["Sr", 0.8734, 0.5408, 0.865], ["Sr", 0.2592, 0.7195, 0.3966], ["O", 0.7153, 0.2151, 0.3849], ["Sr", 0.662, 0.4134, 0.4374], ["O", 0.0634, 0.032, 0.0974], ["O", 0.0648, 0.4637, 0.0286], ["Sr", 0.1814, 0.8763, 0.1455], ["Sr", 0.7078, 0.1668, 0.5989], ["O", 0.9611, 0.8837, 0.6072], ["Si", 0.1051, 0.5959, 0.0222], ["Sr", 0.0909, 0.2107, 0.6121], ["O", 0.8646, 0.3762, 0.989], ["O", 0.9155, 0.5046, 0.3651], ["Si", 0.89, 0.9862, 0.6593], ["Si", 0.5889, 0.1675, 0.3726], ["Sr", 0.7925, 0.7313, 0.6588], ["Sr", 0.6089, 0.3393, 0.9096], ["O", 0.973, 0.6286, 0.717], ["O", 0.57, 0.9724, 0.8417], ["Sr", 0.9592, 0.9802, 0.4045], ["O", 0.8862, 0.035, 0.2278], ["O", 0.5102, 0.271, 0.4109], ["O", 0.4346, 0.4266, 0.8814], ["Si", 0.7289, 0.4428, 0.6813], ["O", 0.1416, 0.882, 0.3431], ["O", 0.202, 0.5929, 0.929], ["O", 0.9317, 0.0082, 0.7863], ["Sr", 0.8905, 0.2335, 0.85], ["O", 0.3661, 0.9004, 0.0448], ["Si", 0.9512, 0.4101, 0.0819], ["O", 0.493, 0.1666, 0.9053], ["O", 0.9005, 0.898, 0.0443], ["Si", 0.2181, 0.9922, 0.3763], ["O", 0.2666, 0.1453, 0.9889], ["O", 0.6736, 0.5594, 0.0536], ["O", 0.5824, 0.7946, 0.441], ["Sr", 0.833, 0.7206, 0.073], ["Sr", 0.1777, 0.9332, 0.6299], ["Si", 0.341, 0.7388, 0.6506], ["Si", 0.4372, 0.8048, 0.1124], ["O", 0.6963, 0.1586, 0.8185], ["O", 0.2534, 0.1137, 0.6988], ["O", 0.2654, 0.3775, 0.1817], ["Sr", 0.9977, 0.8024, 0.8287], ["O", 0.5187, 0.4986, 0.198], ["Sr", 0.3528, 0.0105, 0.8387], ["Sr", 0.7646, 0.9608, 0.8977], ["O", 0.1715, 0.896, 0.8443], ["O", 0.3061, 0.4293, 0.6295], ["Sr", 0.4762, 0.4895, 0.6952], ["Sr", 0.9454, 0.5117, 0.5591], ["O", 0.7784, 0.7443, 0.8671], ["O", 0.0806, 0.2534, 0.8087], ["O", 0.9055, 0.0967, 0.5832], ["O", 0.6388, 0.3382, 0.1031], ["Sr", 0.3895, 0.3999, 0.3263], ["Si", 0.5425, 0.6915, 0.5173], ["O", 0.5913, 0.7043, 0.6416], ["O", 0.4443, 0.6984, 0.0288], ["O", 0.9087, 0.5244, 0.1492], ["O", 0.5682, 0.0691, 0.4658], ["Sr", 0.0974, 0.0739, 0.8996], ["O", 0.3189, 0.9514, 0.4576], ["Si", 0.6365, 0.4644, 0.1424], ["Sr", 0.5996, 0.6792, 0.2685], ["O", 0.5475, 0.5767, 0.4498], ["Sr", 0.1104, 0.4716, 0.263], ["O", 0.8018, 0.6738, 0.2659], ["O", 0.1045, 0.4109, 0.5719], ["O", 0.27, 0.0438, 0.2621], ["Sr", 0.3023, 0.7604, 0.8978], ["Sr", 0.5593, 0.9222, 0.6266], ["O", 0.2377, 0.5133, 0.4257], ["O", 0.7534, 0.5329, 0.5843], ["Sr", 0.3606, 0.5045, 0.0511], ["O", 0.9842, 0.3183, 0.1717], ["Sr", 0.597, 0.662, 0.8911], ["O", 0.1524, 0.6377, 0.1405], ["O", 0.8449, 0.383, 0.7133], ["O", 0.3724, 0.8594, 0.6992], ["O", 0.7591, 0.9493, 0.6632], ["O", 0.5205, 0.1163, 0.6911], ["Sr", 0.4331, 0.0988, 0.0894], ["Si", 0.5723, 0.1052, 0.8151], ["Sr", 0.4845, 0.9381, 0.3303], ["Si", 0.2286, 0.4136, 0.52], ["O", 0.6784, 0.503, 0.792], ["Si", 0.9289, 0.0174, 0.1014], ["O", 0.4071, 0.7117, 0.5349], ["Sr", 0.2838, 0.2789, 0.8402], ["O", 0.2127, 0.7309, 0.612], ["O", 0.7267, 0.4712, 0.2518], ["O", 0.8685, 0.1096, 0.0211], ["Sr", 0.1683, 0.5555, 0.728], ["Si", 0.8412, 0.5476, 0.2658], ["O", 0.1343, 0.0674, 0.451], ["Sr", 0.3804, 0.1578, 0.5439], ["O", 0.6363, 0.3571, 0.6348], ["O", 0.5584, 0.8459, 0.1525]]}, "structure_after_r2scan": {"lattice_angstrom": [[12.363, -0.351, 0.071], [-0.351, 12.158, 0.099], [0.071, 0.099, 11.655]], "sites_fractional": [["O", 0.3566, 0.659, 0.7315], ["O", 0.4042, 0.7607, 0.239], ["O", 0.3205, 0.3451, 0.5327], ["Sr", 0.1667, 0.2139, 0.1584], ["O", 0.5782, 0.1094, 0.2465], ["O", 0.0133, 0.6627, 0.9767], ["Sr", 0.7806, 0.2131, 0.1841], ["Sr", 0.8534, 0.544, 0.874], ["Sr", 0.2559, 0.7225, 0.3745], ["O", 0.7099, 0.2274, 0.3904], ["Sr", 0.6499, 0.416, 0.4278], ["O", 0.0566, 0.0443, 0.1112], ["O", 0.0886, 0.4729, 0.0474], ["Sr", 0.1772, 0.8931, 0.1197], ["Sr", 0.7127, 0.169, 0.6023], ["O", 0.9601, 0.8831, 0.5988], ["Si", 0.1155, 0.6106, 0.0415], ["Sr", 0.0831, 0.1964, 0.5983], ["O", 0.8908, 0.3825, 0.9863], ["O", 0.9115, 0.4859, 0.3787], ["Si", 0.8869, 0.9799, 0.6517], ["Si", 0.5901, 0.1669, 0.3706], ["Sr", 0.7971, 0.7212, 0.6318], ["Sr", 0.5744, 0.3236, 0.8799], ["O", 0.9584, 0.6221, 0.7112], ["O", 0.5732, 0.9441, 0.8425], ["Sr", 0.9705, 0.9756, 0.3947], ["O", 0.8709, 0.028, 0.2329], ["O", 0.5023, 0.2605, 0.3907], ["O", 0.4111, 0.418, 0.8679], ["Si", 0.7083, 0.4381, 0.6775], ["O", 0.1518, 0.8892, 0.3306], ["O", 0.22, 0.6206, 0.955], ["O", 0.9287, 0.001, 0.7827], ["Sr", 0.8749, 0.2338, 0.8557], ["O", 0.3792, 0.9001, 0.0607], ["Si", 0.9699, 0.4138, 0.0879], ["O", 0.5044, 0.1336, 0.9264], ["O", 0.9114, 0.8972, 0.0451], ["Si", 0.2273, 0.0014, 0.3632], ["O", 0.2561, 0.1586, 0.9802], ["O", 0.6916, 0.5646, 0.0533], ["O", 0.6115, 0.7823, 0.4393], ["Sr", 0.8488, 0.7149, 0.0856], ["Sr", 0.1798, 0.9376, 0.6212], ["Si", 0.3398, 0.7545, 0.6364], ["Si", 0.4557, 0.8042, 0.1136], ["O", 0.696, 0.1363, 0.8206], ["O", 0.2407, 0.1202, 0.6971], ["O", 0.2688, 0.3873, 0.1998], ["Sr", 0.9864, 0.8082, 0.8348], ["O", 0.54, 0.4837, 0.1996], ["Sr", 0.3401, 0.0354, 0.842], ["Sr", 0.7633, 0.9489, 0.904], ["O", 0.17, 0.8957, 0.8676], ["O", 0.209, 0.4576, 0.668], ["Sr", 0.4337, 0.4865, 0.6732], ["Sr", 0.9454, 0.4679, 0.5781], ["O", 0.7894, 0.7427, 0.8703], ["O", 0.0552, 0.2463, 0.7942], ["O", 0.9034, 0.0908, 0.5707], ["O", 0.6438, 0.3383, 0.0695], ["Sr", 0.3961, 0.4177, 0.3424], ["Si", 0.544, 0.691, 0.5186], ["O", 0.5872, 0.6962, 0.6497], ["O", 0.4574, 0.7012, 0.0235], ["O", 0.9244, 0.5235, 0.1564], ["O", 0.5703, 0.0705, 0.4718], ["Sr", 0.0839, 0.0762, 0.8981], ["O", 0.3269, 0.9691, 0.4454], ["Si", 0.651, 0.4557, 0.1301], ["Sr", 0.6041, 0.6729, 0.2576], ["O", 0.5273, 0.5715, 0.4599], ["Sr", 0.1077, 0.465, 0.2911], ["O", 0.7999, 0.6485, 0.2786], ["O", 0.1023, 0.3693, 0.4922], ["O", 0.2716, 0.0607, 0.2443], ["Sr", 0.3286, 0.7807, 0.8938], ["Sr", 0.562, 0.9155, 0.6307], ["O", 0.2464, 0.5264, 0.4401], ["O", 0.7525, 0.5228, 0.5761], ["Sr", 0.3622, 0.5049, 0.0487], ["O", 0.9907, 0.3172, 0.1786], ["Sr", 0.6047, 0.6676, 0.8794], ["O", 0.1437, 0.6587, 0.1675], ["O", 0.8098, 0.3606, 0.7067], ["O", 0.3647, 0.8736, 0.6954], ["O", 0.7595, 0.9366, 0.6565], ["O", 0.5151, 0.102, 0.7048], ["Sr", 0.4256, 0.1136, 0.1112], ["Si", 0.5744, 0.0776, 0.8269], ["Sr", 0.5085, 0.9252, 0.3356], ["Si", 0.2184, 0.4255, 0.5334], ["O", 0.6715, 0.5002, 0.7933], ["Si", 0.9256, 0.0178, 0.1071], ["O", 0.4201, 0.7437, 0.5232], ["Sr", 0.2412, 0.3012, 0.8239], ["O", 0.2162, 0.7453, 0.5914], ["O", 0.7429, 0.4401, 0.2378], ["O", 0.8688, 0.1046, 0.0204], ["Sr", 0.1491, 0.6117, 0.7532], ["Si", 0.8462, 0.5283, 0.272], ["O", 0.145, 0.0731, 0.4407], ["Sr", 0.391, 0.1569, 0.548], ["O", 0.606, 0.3586, 0.6351], ["O", 0.5788, 0.8459, 0.1453]]}, "run_times": ["r²SCAN and HSE06 on the channel's crystal in our DFT code (8 atoms): 8 s on 16 vCPUs (Intel Xeon).", "melt and quench of the insulator on the channel with PET-MAD, 10 runs (279 atoms): 825 to 1,529 s each on 16 vCPUs (AMD EPYC, Intel Xeon).", "r²SCAN relaxation of the stack in our DFT code, 10 runs (375 atoms): 237 to 574 s each on 16 vCPUs (Intel Xeon).", "melt, quench and vibrations of the glass with PET-MAD, on its energy's gradient, 6 runs (106 atoms): 2,519 to 3,505 s each on 4 vCPUs (AMD EPYC).", "r²SCAN relaxation of the glass in our DFT code, 6 runs (106 atoms): 272 to 932 s each on 16 vCPUs (AMD EPYC, Intel Xeon).", "levels of the glass in our DFT code, once with HSE06 and twice with dielectric-dependent PBE0, 6 runs (106 atoms): 210 to 1,200 s each on 16 vCPUs (AMD EPYC, Intel Xeon)."]}